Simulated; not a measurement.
{"formula": "Y3TaB7", "space_group": "Cmcm", "property": "electric field gradients and quadrupole couplings", "method": {"name": "r²SCAN", "program": "dft", "known_error": "In our tests on 74 crystals, 83 quadrupole couplings of various elements lay typically 10% from the measured ones, and within 25% four times in five, though small ones can be far off."}, "notes": ["The gradients are for atoms at rest. Vzz is the tensor's principal value of largest size. A coupling is the size of eQVzz/h, for the isotope's tabulated quadrupole moment Q (Stone, IAEA, INDC(NDS)-0833, 2021). A site's number counts its element's sites in the structure's order.", "Spin–orbit coupling is left out, which can move the gradients at and beside Ta. In our tests it moved some heavy elements' by next to nothing, and Bi's in Bi₂Se₃ by over half."], "caution": "Some of these results are doubtful; see the notes after them.", "structure": {"cell": {"a": 3.516, "b": 16.065, "c": 9.563}, "sites": [["Y", "4c", 0, 0.2444, 0.25], ["Y", "8f", 0, 0.1075, 0.559], ["Ta", "4c", 0, 0.0529, 0.25], ["B", "4c", 0, 0.4552, 0.25], ["B", "8f", 0, 0.2734, 0.5334], ["B", "8f", 0, 0.3656, 0.6457], ["B", "8f", 0, 0.4804, 0.592]], "relaxed_in": "r²SCAN", "starting_structure": "a calculated one from the Alexandria database"}, "values": {"sites": {"Y1": {"Vzz_1e21_V_per_m2": 3.72, "asymmetry": 0.88}, "Y2": {"Vzz_1e21_V_per_m2": -3.93, "asymmetry": 0.45}, "Ta": {"Vzz_1e21_V_per_m2": 11.6, "asymmetry": 0.14, "isotope": "181Ta", "quadrupole_coupling_size_MHz": 887, "highest_NQR_line_MHz": 190}, "B1": {"Vzz_1e21_V_per_m2": 0.25, "asymmetry": 0.17, "Vzz_axis": "along c", "isotope": "11B", "quadrupole_coupling_size_MHz": 0.243, "highest_NQR_line_MHz": 0.122}, "B2": {"Vzz_1e21_V_per_m2": 0.49, "asymmetry": 0.44, "Vzz_axis": "along a", "isotope": "11B", "quadrupole_coupling_size_MHz": 0.484, "highest_NQR_line_MHz": 0.25}, "B3": {"Vzz_1e21_V_per_m2": 0.73, "asymmetry": 0.23, "Vzz_axis": "at 86° to its shortest bond (to B)", "isotope": "11B", "quadrupole_coupling_size_MHz": 0.72, "highest_NQR_line_MHz": 0.363}, "B4": {"Vzz_1e21_V_per_m2": 0.44, "asymmetry": 0.13, "Vzz_axis": "along b", "isotope": "11B", "quadrupole_coupling_size_MHz": 0.433, "highest_NQR_line_MHz": 0.217}}}, "ground_state": {"method": "r²SCAN", "program": "dft", "energy_above_hull_meV_per_atom": 26, "magnetic_order": "none"}, "notes_on_the_results": {"notes": ["By Löwdin's projections, B2's p orbital along the axis of Vzz holds 0.79 electrons, and the two across it 0.89 each on average; B3's p orbital along the axis of Vzz holds 0.78 electrons, and the two across it 0.90 each on average; B4's p orbital along the axis of Vzz holds 0.80 electrons, and the two across it 0.89 each on average. These counts move charge from anions to cations, so they compare only between sites with like neighbours, and to about 0.03 electron. In our tests an imbalance of under 0.2 electron followed the gradient poorly.", "At Y1, Y2 and Ta, a coarser mesh of k-points may change the gradient by up to a quarter, or by 0.04 × 10²¹ V/m² where it is small.", "Where the asymmetry is near 1, Vzz's sign and axis say little."]}, "run_times": {"this_property": ["r²SCAN single point with electric field gradients, 2 runs (22 atoms): 11 s (360 k-points) and 17 s (800 k-points) on 16 vCPUs (AMD EPYC).", "r²SCAN single point (22 atoms, 360 k-points, spin-polarised): 54 s on 16 vCPUs (AMD EPYC).", "Together these used 22 vCPU-minutes."]}}